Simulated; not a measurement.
{"formula": "BaSO4", "space_group": "Pnma", "property": "an error bar on a formation energy", "method": {"name": "BEEF-vdW's ensemble, starting from the crystal as relaxed in r²SCAN", "program": "VASP 6.6.1", "settings": {"compare": "elements"}, "run_in": "BEEF-vdW", "as_run": ["Energies in BEEF-vdW, by VASP. Each spread is one standard deviation over its ensemble of functionals, with the structures and densities held.", "The crystal was relaxed again in BEEF-vdW, and its volume grew by 5.9%."], "by_quantity": ["formation energy: BEEF-vdW, with its ensemble's spread"], "in_general": "The crystal, its elements and competing phases are relaxed in BEEF-vdW, a trained functional with an ensemble of variants (Wellendorff et al., 2012). Of our 124 nonmagnetic compounds, 65% had a measured enthalpy within one spread. BEEF-vdW's formation enthalpies were 0.18 eV per atom too shallow for insulators, 0.12 for carbides, nitrides and borides, and about right for intermetallics. The spread misses errors that all variants share, as in NiO. VASP gives the energies, their parts, forces and stresses, and ASE makes the ensemble's members from the parts. Our own scripts step the structures to their minima, take differences between phases, and work out the members' spread and shares."}, "notes": ["Energies in BEEF-vdW, by VASP. Each spread is one standard deviation over its ensemble of functionals, with the structures and densities held.", "It wasn't set against any competing phase."], "values": {"formation_energy_in_BEEF-vdW_in_eV_per_atom": -2.265, "spread_of_the_formation_energy_over_BEEF-vdW's_ensemble_in_eV_per_atom": 0.161}, "structure": {"cell": {"a": 8.906, "b": 5.453, "c": 7.176}, "sites": [["Ba", "4c", 0.1846, 0.25, 0.1577], ["S", "4c", 0.0635, 0.25, 0.6906], ["O", "4c", 0.1852, 0.25, 0.5503], ["O", "4c", 0.4136, 0.25, 0.8942], ["O", "8d", 0.0807, 0.029, 0.8115]], "relaxed_in": "r²SCAN", "starting_structure": "a measured one from the Crystallography Open Database"}, "notes_on_the_results": {"notes": ["The crystal was relaxed again in BEEF-vdW, and its volume grew by 5.9%.", "Formation energy: −2.265 eV per atom, with a spread of 0.161, from bcc Ba (space group Im-3m), orthorhombic S₈ (space group Fddd) and O₂ molecules."], "on_the_method": {"uncertainty_of_the_calculation": {"formation energy": "0.16 eV per atom"}}}, "run_times": {"this_calculation": ["VASP, BEEF-vdW single point, 2 runs (24 atoms): 46 s (18 k-points, light settings) and 2.4 min (60 k-points) on 32 vCPUs (AMD EPYC).", "The learned potential PET-OMat, finite-difference Hessian to precondition DFT's relaxation (24 atoms): 10 s on 4 vCPUs (Intel Xeon).", "VASP, BEEF-vdW relaxation (24 atoms, 18 k-points, 4 steps): 4.2 min on 32 vCPUs (AMD EPYC).", "VASP, BEEF-vdW single point with its error ensemble, 2 runs: 1.9 min (24 atoms, 60 k-points) and 2.8 min (32 atoms, 32 k-points) on 32 vCPUs (AMD EPYC).", "VASP, BEEF-vdW single point with its error ensemble, 2 runs: 15 s (1 atom, 12×12×12 k-mesh) and 4.4 min (2 atoms, 1 k-point, spin-polarised) on 16 vCPUs (AMD EPYC).", "Together these used 7.7 vCPU-hours."]}}